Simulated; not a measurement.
{"defect": "a vacancy of O", "place": "1.9 Å into the amorphous SiO₂ from interface 2, monoclinic ZrO₂(001) over amorphous SiO₂", "stack": "monoclinic ZrO₂(001) on amorphous SiO₂", "series": ["the O vacancy in a stack of monoclinic ZrO₂(001) on amorphous SiO₂, by its depth at interface 2, monoclinic ZrO₂(001) over amorphous SiO₂"], "model": "The clean cell has 267 atoms and is 11.6 × 11.7 Å in the plane. It repeats 13 Å of monoclinic ZrO₂ and 14 Å of amorphous SiO₂, with no vacuum. The periodic stack has 13 Å of monoclinic ZrO₂(001), at its own lattice, and 14 Å of amorphous SiO₂, with two abrupt interfaces and no hydrogen. The glass was melted and quenched between the crystal's faces, with springs to keep the crystal whole, on the learned potential NEP89, and then annealed on the learned potential PET-MAD, while a restraint kept the layers from polarising along the normal. This one was chosen from 8 that r²SCAN relaxed, by their energies, gaps, built-in fields and odd coordinations. It was made with Hf, of which Zr then replaced all. r²SCAN aged it by keeping whichever of 419 local disturbances lowered it, and relaxed its atoms and its period. It is one model of many possible local structures.", "method": "Plane-wave PAW DFT in our DFT code, with waves that fade out about a cutoff of 510 eV and end at 561, the one k-point (¼, ¼, ¼) and 0.01 eV of Gaussian smearing. The meta-GGA r²SCAN and the screened hybrid HSE06 each relaxed all the atoms, at a fixed lattice. The learned potential PET-MAD, which knows no charge, relaxed 48 starts near this site and proposed 12 forms. Rough neutral single points, and then the relaxed states' orbitals, suggested which charges could be stable with the Fermi level between about -0.6 and 6.8 eV on HSE06's scale below. No charge past ±4 was tried, nor past ±2 in a cell that differs from the clean one only by an O atom or an added H. r²SCAN relaxed the likeliest forms, and some that were built by rule, with the charge +2, +1 or 0. In each charge that it held, it also relaxed any new form among the lowest two that another learned potential found from those forms and 32 or more distortions. That search had two rounds, whose starts and forms are counted together, repeats included. The second had more and other distortions, and handed up to twice as many forms to r²SCAN. In the end each charge's Gaussian was moved across the layers from the defect's centre, by its fitted dipole over that charge and by 4 Å at most. The dipole was fitted again there, and that correction is the one used unless it gave a lower energy. The forms were then ranked again. HSE06 relaxed the lowest of them and further starts, with the charge +2, +1 or 0. Each charge's lowest state was then solved again, in every functional, with a free spin and a search for lower electronic states. A charge counts only if it stays at the defect. Its periodic images are removed by this study's own solution of Komsa and Pasquarello's model, with a Gaussian charge and a fitted dipole between layers of calculated permittivity, lined up at the far atoms. As a check, HSE06 relaxed each state again in a cell of twice the area, without that search. A layer's band edges are calculated apart, in the same functional on a k-mesh, and lined up by the potential at its inner atoms. They are the bulk material's, and lack a thin layer's confinement, though a monolayer's are those of the lone sheet. A crystal's have r²SCAN's shift from spin–orbit coupling, which nothing else has, and a glass's lie in the tails of its bands. No energy has vibrations or temperature.", "known_errors": "Against 10 measured levels of dangling bonds at Si and SiC under SiO₂, HSE06 was 0.58 eV off on average (28% of the gap). That failed our check, as it did no better between like cases than predicting no change. On Si its +1/0 levels were on average 0.31 eV too low (28%), and its 0/−1 levels 0.13 eV too high (12%). On SiC those of a C adatom over a second-layer C, which may not be the measured centre, were 2.01 eV too high (62%). Against 46 measured levels of main-group defects in bulk crystals, placed in the middle of such stacks' channels, HSE06 gave a value for 43, and was 0.13 eV off on average (7% of the gap). That missed our marks, but beat predicting no change between like cases. Against 24 measured levels of transition metals placed likewise, HSE06 was 0.18 eV off on average (13% of the gap). That passed our check. Against 9 measured levels in insulators, which are less surely assigned, HSE06 gave a value for 7, and was 0.54 eV off on average (8% of the insulator's calculated gap), mostly too low. That missed our marks, but beat predicting no change between like cases. Against 36 measured valence offsets at insulators, HSE06 was 0.73 eV off on average (36% of their size), mostly too low. That missed our marks, but beat predicting no change between like cases. HSE06's isotropic hyperfine couplings were a median of 22% from 9 measured ones. That missed our marks, but beat predicting no change between like cases. A 4×4 k-mesh moved r²SCAN's formation energies of seven defects by up to 0.03 eV (about 1%) in a stack on Si that is 12 Å wide, and a Si vacancy's by 0.18 eV (about 5%) in one of 11 Å. The search for forms had one round unless the method says two, and it can miss a lower one, above all in a glass. After one round, a harder search put some charge over 0.1 eV lower in r²SCAN in 18 of 70 random defects, by 0.55 eV on average (19% of those formation energies) and up to 1.3. After two, a third round did so in 8 of 50 others, by 0.47 eV on average (23% of those formation energies) and up to 1.0. A state with fewer than two unpaired electrons had our DFT code's light search for lower electronic states, and its standard one lowered none of 180 such states. In 139 defects, VASP's r²SCAN levels on the same structures differed by 0.02 eV on average (0.8% of the first layer's HSE06 gap).", "notes": ["In a cell of twice the area, charge +2 relaxed to other bonds, which is part of its change there.", "The defect may have further levels in its own layer's wider gap, since a charge whose orbital lies in the bands of monoclinic ZrO₂ can't be kept on it here."], "conventions": "Edges, levels and orbitals count from each functional's own valence edge of monoclinic ZrO₂, where that layer comes nearest to the defect. A formation energy has the Fermi level there, and exchanges atoms with O₂ molecules. Atoms keep their numbers in the clean stack. The near atoms' places count from the defect's centre, with z across the layers. Each is at its periodic image nearest that, so a bond may cross the cell's edge. An IAO charge is an atom's charge in our DFT code's intrinsic atomic orbitals. A distortion includes any shift of whole layers against each other, which so small a cell can exaggerate.", "the_site_in_the_clean_stack_in_HSE06": {"atoms": [{"atom": "O229", "bonds_angstrom": ["Si 1.608", "Si 1.614"], "bond_angles_degrees": [129.3], "iao_charge": -0.91}], "distances_between_its_neighbours_angstrom": [2.91]}, "band_edges_eV": {"HSE06": {"monoclinic ZrO₂": {"valence": 0.0, "conduction": 5.21}, "amorphous SiO₂": {"valence": -0.62, "conduction": 6.85}}, "HISS": {"monoclinic ZrO₂": {"valence": 0.0, "conduction": 6.04}, "amorphous SiO₂": {"valence": -0.69, "conduction": 7.86}}, "TASK": {"monoclinic ZrO₂": {"valence": 0.0, "conduction": 4.91}, "amorphous SiO₂": {"valence": -0.53, "conduction": 7.96}}, "r²SCAN": {"monoclinic ZrO₂": {"valence": 0.0, "conduction": 4.15}, "amorphous SiO₂": {"valence": -0.46, "conduction": 5.9}}, "G₀W₀ from HSE06, in the bulk crystal, on HSE06's scale, with no like correction to the defect's levels": {"known_error": "G₀W₀'s edges aren't shown to be better than the hybrids'. It has no vertex terms or vibrations, its gap of Si is 1.41 eV, or 26% over the 1.12 measured at room temperature, and a start from r²SCAN made seven crystals' gaps 6 to 15% narrower.", "monoclinic ZrO₂": {"valence": -0.73, "conduction": 5.27}}}, "lowest held charges as the Fermi level rises through the gap of monoclinic ZrO₂": {"HSE06": ["+2", "0"], "HISS": ["+2", "0"], "TASK": ["+2", "0"], "r²SCAN": ["+2", "0"]}, "charge_transition_levels": [{"charges": "+2/+1", "eV": {"HSE06": 4.3, "HISS": 5.04, "TASK": 3.12, "r²SCAN": 3.37}, "against monoclinic ZrO₂": {"in the gap": ["HSE06", "HISS", "TASK", "r²SCAN"]}, "in_HSE06": {"both_charges_can_be_the_lowest": false, "mass_weighted_distortion_angstrom_root_u": 21.0, "note": "The two charges differ in their bonds, so the distortion and any relaxation energy include that rebonding, which may have a barrier.", "from the edges of monoclinic ZrO₂, eV": {"over_valence": 4.3, "under_conduction": 0.91}, "from the edges of amorphous SiO₂, eV": {"over_valence": 4.92, "under_conduction": 2.55}, "eV in a cell of twice the area": 4.26}}, {"charges": "+2/0", "eV": {"HSE06": 2.72, "HISS": 3.36, "TASK": 1.93, "r²SCAN": 1.96}, "against monoclinic ZrO₂": {"in the gap": ["HSE06", "HISS", "TASK", "r²SCAN"]}, "in_HSE06": {"both_charges_can_be_the_lowest": true, "mass_weighted_distortion_angstrom_root_u": 21.7, "note": "The two charges differ in their bonds, so the distortion and any relaxation energy include that rebonding, which may have a barrier.", "from the edges of monoclinic ZrO₂, eV": {"over_valence": 2.72, "under_conduction": 2.48}, "from the edges of amorphous SiO₂, eV": {"over_valence": 3.34, "under_conduction": 4.13}, "eV in a cell of twice the area": 2.69}}, {"charges": "+1/0", "eV": {"HSE06": 1.15, "HISS": 1.69, "TASK": 0.74, "r²SCAN": 0.55}, "against monoclinic ZrO₂": {"in the gap": ["HSE06", "HISS", "TASK", "r²SCAN"]}, "in_HSE06": {"both_charges_can_be_the_lowest": false, "mass_weighted_distortion_angstrom_root_u": 2.6, "from the edges of monoclinic ZrO₂, eV": {"over_valence": 1.15, "under_conduction": 4.06}, "from the edges of amorphous SiO₂, eV": {"over_valence": 1.77, "under_conduction": 5.71}, "at the fixed atoms of charge +1": {"vertical_level_eV": 3.18, "relaxation_energy_eV": 2.04}, "eV in a cell of twice the area": 1.13}}], "U = E(q+1) + E(q−1) − 2E(q), in eV, by q": {"+1": {"HSE06": -3.15, "HISS": -3.35, "TASK": -2.39, "r²SCAN": -2.82}}, "charge_states": [{"charge": "+2", "formation_energy_eV": {"HSE06": -0.2, "HISS": -1.08, "r²SCAN": 1.52}, "in_HSE06": {"net_spin_moment_mu_B": 0, "atoms": [{"atom": "Si181", "bonds_angstrom": {"O262": 1.575, "O251": 1.602, "O238": 1.603, "O212": 1.742}, "bond_angles_degrees": [94.8, 105.8, 110.1, 113.2, 114.0, 117.5], "iao_charge": 1.79, "iao_charge_in_the_clean_stack": 1.81}, {"atom": "Si172", "bonds_angstrom": {"O139": 1.574, "O230": 1.597, "O193": 1.634, "O258": 1.733}, "bond_angles_degrees": [99.7, 102.2, 105.9, 108.6, 118.2, 123.1], "iao_charge": 1.74, "iao_charge_in_the_clean_stack": 1.74}, {"atom": "Zr1", "bonds_angstrom": {"O127": 2.02, "O217": 2.033, "O115": 2.078, "O139": 2.098, "O252": 2.111, "O100": 2.404, "O103": 2.465}, "iao_charge": 1.65, "iao_charge_in_the_clean_stack": 1.68}, {"atom": "O258", "bonds_angstrom": {"Si172": 1.733, "Si173": 1.741, "Zr7": 2.248}, "bond_angles_degrees": [117.2, 120.1, 122.5], "iao_charge": -0.9, "iao_charge_in_the_clean_stack": -0.88}, {"atom": "Zr3", "bonds_angstrom": {"O204": 1.901, "O207": 1.998, "O125": 2.047, "O234": 2.271, "O243": 2.362}, "iao_charge": 1.71, "iao_charge_in_the_clean_stack": 1.7}, {"atom": "O113", "bonds_angstrom": {"Zr8": 2.076, "Zr12": 2.187, "Zr19": 2.214}, "bond_angles_degrees": [102.9, 105.1, 126.8], "iao_charge": -0.85, "iao_charge_in_the_clean_stack": -0.87}, {"atom": "Zr5", "bonds_angstrom": {"O128": 2.013, "O110": 2.055, "O112": 2.077, "O95": 2.167, "O212": 2.224, "O223": 2.274, "O251": 2.384}, "iao_charge": 1.62, "iao_charge_in_the_clean_stack": 1.63}, {"atom": "O239", "bonds_angstrom": {"Si187": 1.618, "Si159": 1.655}, "bond_angles_degrees": [126.3], "iao_charge": -0.9, "iao_charge_in_the_clean_stack": -0.9}], "distances_across_the_defect_angstrom": {"Si181–Si172": 4.97}, "new_bonds_angstrom": {"Zr1–O100": 2.4, "Zr2–O96": 2.46, "Zr5–O95": 2.17, "Zr8–O134": 2.82, "Si172–O258": 1.73, "Si181–O212": 1.74}, "broken_bonds_angstrom": {"Zr1–O258": 3.6, "Zr3–O113": 2.98, "Zr5–O239": 3.61, "Zr8–O95": 3.07, "Zr8–O212": 3.63}, "largest_move_of_a_host_atom_angstrom": {"within 5 Å": 1.24, "beyond": 0.85}, "included_correction_for_periodic_images_eV": 0.18, "near_atoms_angstrom": {"O230": [-1.85, 0.97, -0.13], "Si172": [-1.54, 1.6, 1.3], "O193": [-1.25, 0.33, 2.29], "O251": [1.3, -1.33, 2.13], "Si181": [1.92, -1.93, 0.78], "O262": [2.73, -0.94, -0.15], "O238": [0.87, -2.77, -0.09], "O139": [-0.42, 2.68, 1.54], "O137": [2.02, 1.48, 2.16], "Si182": [-3.07, 1.13, -1.19], "Zr10": [0.88, 0.25, 3.45], "O150": [-2.43, 0.65, -2.58], "O144": [2.34, 2.94, -0.21], "Si180": [2.43, 2.86, 1.38], "O258": [-2.95, 2.56, 1.59], "Si188": [4.22, -0.33, 0.03], "Si159": [0.51, -4.21, 0.58], "O147": [-1.07, -0.86, -4.16], "O223": [0.18, -3.91, 2.16], "O127": [0.09, 1.98, 4.07], "O212": [2.92, -3.11, 1.59], "O217": [1.68, 4.12, 2.16], "Zr1": [-0.01, 3.83, 3.25], "Si173": [-3.46, 3.63, 0.31], "O112": [1.52, -1.42, 4.58], "Zr5": [1.84, -3.18, 3.53], "O239": [1.91, -5.09, 0.47], "O252": [-0.81, 5.25, 1.9], "Si187": [3.39, -4.6, 0.88], "Zr7": [-3.91, 2.56, 3.62], "O103": [-2.02, 3.32, 4.6], "O110": [0.29, -3.69, 4.79], "O207": [-4.65, 4.5, 0.94], "O204": [-3.31, -5.18, 2.46], "O100": [1.74, 4.18, 4.85], "O95": [3.58, -2.91, 4.79], "Zr8": [-5.54, -2.01, 3.14], "O128": [2.13, -5.16, 3.81], "O234": [-5.5, -3.65, 1.69], "O115": [-0.54, 5.47, 4.41], "O243": [4.14, -5.61, 1.91], "Zr12": [-3.62, -3.19, 5.66], "O125": [-4.81, 4.35, 3.72], "O113": [-5.36, -3.64, 4.41], "Zr3": [-5.11, -5.78, 2.36], "Zr19": [4.7, -4.35, 5.87]}}, "change of HSE06's formation energy in a cell of twice the area, eV": 0.02, "higher_forms_without_the_electronic_search": {"HSE06": [{"eV_higher": 0.16, "net_spin_moment_mu_B": 0, "new_bonds_angstrom": {"Zr1–O100": 2.82, "Zr2–O96": 2.45, "Zr3–O258": 2.23, "Zr5–O95": 2.13, "Zr7–O139": 2.48, "Zr8–O134": 2.56, "O137–Si172": 1.69, "Si181–O212": 1.74}, "broken_bonds_angstrom": {"Zr1–O258": 3.69, "Zr3–O113": 3.49, "Zr4–O137": 4.15, "Zr5–O239": 3.62, "Zr8–O95": 3.09, "Zr8–O212": 3.65}}], "r²SCAN": [{"eV_higher": 0.08, "net_spin_moment_mu_B": 0, "new_bonds_angstrom": {"Zr1–O100": 2.69, "Zr2–O96": 2.44, "Zr3–O258": 2.24, "Zr4–O99": 2.69, "Zr5–O95": 2.14, "Zr7–O139": 2.48, "Zr8–O134": 2.54, "O137–Si172": 1.7, "Si181–O212": 1.74}, "broken_bonds_angstrom": {"Zr1–O258": 3.72, "Zr3–O107": 3.33, "Zr3–O113": 3.45, "Zr4–O137": 4.18, "Zr5–O239": 3.61, "Zr8–O95": 3.06, "Zr8–O212": 3.63}}]}}, {"charge": "+1", "formation_energy_eV": {"HSE06": 4.1, "HISS": 3.96, "r²SCAN": 4.89}, "in_HSE06": {"net_spin_moment_mu_B": 1, "atoms": [{"atom": "Si181", "bonds_angstrom": {"O262": 1.575, "O251": 1.603, "O238": 1.614}, "bond_angles_degrees": [108.5, 111.1, 116.7], "iao_charge": 1.55, "iao_charge_in_the_clean_stack": 1.81}, {"atom": "Si172", "bonds_angstrom": {"O139": 1.562, "O230": 1.592, "O193": 1.609}, "bond_angles_degrees": [104.0, 119.7, 121.8], "iao_charge": 1.52, "iao_charge_in_the_clean_stack": 1.74}], "distances_across_the_defect_angstrom": {"Si181–Si172": 2.83}, "largest_move_of_a_host_atom_angstrom": {"within 5 Å": 0.36, "beyond": 0.15}, "hirshfeld_spins": {"Si181": 0.35, "Si172": 0.26, "O193": 0.08, "O139": 0.06}, "hyperfine_couplings_MHz": [{"atom": "Si181", "isotope": "Si-29", "isotropic": -354.5, "principal_values": [-418.5, -322.5, -322.4]}, {"atom": "Si172", "isotope": "Si-29", "isotropic": -113.9, "principal_values": [-148.8, -96.7, -96.1]}, {"atom": "O193", "isotope": "O-17", "isotropic": -30.3, "principal_values": [-58.8, -16.2, -15.8]}, {"atom": "O238", "isotope": "O-17", "isotropic": -43.5, "principal_values": [-57.3, -36.8, -36.4]}], "localised_orbitals": [{"eV": -0.09, "spin": "up", "filling": 1.0, "share_on_the_near_atoms": 0.87, "largest_shares": {"Si181": 0.27, "Si172": 0.18, "O139": 0.1, "O193": 0.09}}, {"eV": 2.5, "spin": "down", "filling": 0.0, "share_on_the_near_atoms": 0.94, "largest_shares": {"Si181": 0.32, "Si172": 0.26, "O193": 0.08, "O139": 0.06}}], "included_correction_for_periodic_images_eV": 0.08, "near_atoms_angstrom": {"Si181": [1.13, -1.04, 0.48], "Si172": [-0.99, 0.73, 1.08], "O238": [0.43, -2.32, -0.21], "O230": [-2.34, 0.42, 0.3], "O262": [2.38, -0.56, -0.36], "O139": [-0.47, 2.21, 1.16], "O193": [-1.06, -0.22, 2.37], "O251": [1.39, -1.36, 2.02], "O137": [1.92, 1.27, 2.07], "O150": [-2.45, 0.73, -2.24], "Si182": [-3.24, 1.13, -0.88], "O144": [2.13, 2.99, -0.14], "Zr10": [0.94, 0.15, 3.55], "Si180": [2.16, 2.76, 1.46], "Si159": [0.35, -3.77, 0.53], "Si188": [3.97, -0.23, -0.16], "O147": [-1.0, -0.71, -3.92]}}, "change of HSE06's formation energy in a cell of twice the area, eV": -0.02}, {"charge": "0", "formation_energy_eV": {"HSE06": 5.25, "HISS": 5.64, "r²SCAN": 5.44}, "in_HSE06": {"net_spin_moment_mu_B": 0, "atoms": [{"atom": "Si181", "bonds_angstrom": {"O262": 1.61, "O238": 1.648, "O251": 1.659, "Si172": 2.402}, "bond_angles_degrees": [97.5, 103.4, 105.9, 108.8, 112.0, 126.8], "iao_charge": 1.35, "iao_charge_in_the_clean_stack": 1.81}, {"atom": "Si172", "bonds_angstrom": {"O139": 1.611, "O230": 1.632, "O193": 1.662, "Si181": 2.402}, "bond_angles_degrees": [90.4, 98.9, 111.3, 111.6, 118.3, 121.2], "iao_charge": 1.32, "iao_charge_in_the_clean_stack": 1.74}], "distances_across_the_defect_angstrom": {"Si181–Si172": 2.4}, "new_bonds_angstrom": {"Si172–Si181": 2.4}, "largest_move_of_a_host_atom_angstrom": {"within 5 Å": 0.35, "beyond": 0.16}, "localised_orbitals": [{"eV": 0.31, "spin": "both", "filling": 1.0, "share_on_the_near_atoms": 0.86, "largest_shares": {"Si181": 0.22, "Si172": 0.19, "O139": 0.13, "O193": 0.1}}], "included_correction_for_periodic_images_eV": 0.0, "near_atoms_angstrom": {"Si181": [0.97, -0.91, 0.47], "Si172": [-0.82, 0.61, 1.0], "O238": [0.41, -2.3, -0.21], "O230": [-2.3, 0.43, 0.34], "O262": [2.33, -0.55, -0.31], "O139": [-0.46, 2.16, 1.25], "O193": [-1.08, -0.19, 2.44], "O251": [1.34, -1.35, 2.02], "O137": [1.99, 1.3, 2.13], "O150": [-2.44, 0.71, -2.21], "Si182": [-3.21, 1.1, -0.82], "Zr10": [0.92, 0.13, 3.53], "O144": [2.13, 2.97, -0.13], "Si159": [0.36, -3.74, 0.51], "Si180": [2.17, 2.78, 1.47], "Si188": [3.91, -0.25, -0.14], "O147": [-1.01, -0.71, -3.92]}}, "change of HSE06's formation energy in a cell of twice the area, eV": -0.04}], "to_add_to_HSE06's_formation_energies_eV": {"with O from amorphous SiO₂ that is in equilibrium with the element Si": -4.29}, "agreement_of_the_functionals": {"formation_energies_of_one_sign": "2 of 3"}, "run_times": ["r²SCAN relaxation in our DFT code, 15 runs (266 to 267 atoms): 86 to 1,205 s each on 16 vCPUs (AMD EPYC, Intel Xeon).", "search of the defect's forms with the learned potential PET-MAD, 2 runs (266 atoms): 305 to 458 s each on 16 vCPUs (AMD EPYC).", "r²SCAN single point with a search for lower states in our DFT code, 4 runs (266 to 267 atoms): 264 to 790 s each on 16 vCPUs (AMD EPYC, Intel Xeon).", "r²SCAN rough single points on the proposed forms in our DFT code, 2 runs (266 atoms): 133 to 181 s each on 16 vCPUs (AMD EPYC, Intel Xeon).", "relaxations with a learned potential, and not DFT, 6 runs (266 atoms): 6 to 15 s each on one shared H100.", "HSE06 relaxation in our DFT code, 4 runs (266 to 267 atoms): 598 to 896 s each on 16 vCPUs (AMD EPYC, AMD EPYC 9755, Intel Xeon, Intel Xeon 6975P-C).", "HSE06 single point with a search for lower states in our DFT code, 6 runs (266 to 267 atoms): 864 to 3,596 s each on 32 vCPUs (AMD EPYC, Intel Xeon).", "HSE06 relaxation in our DFT code (266 atoms): 1,203 s on 32 vCPUs (Intel Xeon).", "HISS single point with a search for lower states in our DFT code, 3 runs (266 atoms): 1,074 to 2,105 s each on 32 vCPUs (AMD EPYC, Intel Xeon).", "HISS single point with a search for lower states in our DFT code (267 atoms): 72 s on one H100.", "TASK single point with a search for lower states in our DFT code, 4 runs (266 to 267 atoms): 221 to 937 s each on 16 vCPUs (AMD EPYC, Intel Xeon).", "HSE06 relaxation in our DFT code (534 atoms): 2,003 s on 60 vCPUs (Intel Xeon).", "HSE06 relaxation in our DFT code, 3 runs (533 atoms): 58 to 101 s each on one H100."]}